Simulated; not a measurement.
{"material": "amorphous Hf₅₈La₃₄Sr₈ oxide", "nominal_atomic_percent": {"Hf": 21.09, "La": 12.36, "O": 63.64, "Sr": 2.91}, "how_its_cells_were_made": "The learned potential PET-MAD-S 1.6 cooled 6 melts of about 99 atoms (starting temperature 4500 K) at 98 to 99 K/ps, with its pressure corrected to DFT's, to 45% of their starting temperature, and then to 300 K in a few ps. VASP, in r²SCAN+rVV10 without spin, then relaxed each glass's atoms and volume at 0 K. Springs kept the hot anions from pairing. So fast a quench leaves more disorder than a real glass has, and the composition may really crystallise or unmix.", "cell": "Number 2 of 6. One cell's values scatter about the glass's.", "atoms_in_the_cell": {"Hf": 21, "La": 12, "O": 63, "Sr": 3}, "structure": {"method": "A learned potential's quench, last relaxed in r²SCAN+rVV10 by our DFT code.", "cubic_cell_side_angstrom": 11.288, "positions_angstrom": {"Hf": [[2.74, 6.34, 8.48], [0.86, 3.71, 6.46], [4.15, 3.12, 9.32], [10.16, 9.08, 4.78], [4.82, 8.46, 6.98], [7.31, 7.34, 5.38], [8.42, 4.33, 5.56], [2.27, 2.57, 3.56], [10.14, 9.98, 9.1], [0.35, 11.1, 6.5], [9.93, 1.71, 4.39], [2.16, 2.12, 0.08], [1.28, 5.48, 2.55], [5.28, 7.9, 10.28], [0.49, 7.82, 10.66], [3.56, 0.47, 5.62], [8.53, 7.7, 10.72], [6.61, 2.32, 7.16], [6.62, 2.54, 11.1], [3.09, 7.87, 1.12], [6.53, 5.28, 8.51]], "La": [[9.82, 2.78, 1.39], [4.56, 4.64, 1.35], [6.84, 10.84, 9.46], [2.54, 8.0, 4.63], [4.59, 11.06, 1.81], [9.42, 6.39, 2.87], [9.73, 2.13, 8.82], [0.98, 10.52, 2.42], [4.28, 4.64, 5.42], [2.71, 10.3, 9.7], [7.18, 10.79, 5.48], [8.15, 10.09, 1.9]], "O": [[6.87, 9.02, 10.97], [8.71, 8.64, 8.85], [7.7, 6.05, 6.93], [3.07, 7.72, 10.06], [2.7, 2.46, 5.63], [5.79, 4.23, 10.15], [2.76, 1.64, 9.51], [0.87, 6.59, 8.96], [5.22, 7.02, 5.47], [7.69, 0.66, 7.58], [8.31, 2.18, 5.63], [8.95, 1.02, 2.73], [11.09, 0.34, 8.3], [4.33, 9.85, 5.6], [9.5, 7.27, 5.29], [4.8, 6.83, 0.61], [2.88, 7.82, 7.02], [6.64, 3.51, 1.52], [2.94, 4.66, 9.75], [10.25, 9.41, 2.8], [7.02, 6.58, 9.94], [10.15, 9.07, 11.01], [4.22, 3.34, 3.42], [0.38, 1.68, 3.09], [3.16, 6.36, 2.78], [10.35, 4.6, 6.19], [9.75, 11.08, 5.16], [10.83, 4.89, 1.7], [0.07, 1.8, 5.89], [6.48, 0.62, 0.41], [4.28, 9.42, 0.21], [9.04, 0.1, 10.0], [1.43, 4.28, 4.25], [3.09, 9.18, 2.7], [8.32, 7.67, 1.43], [3.01, 0.61, 3.69], [10.56, 9.38, 6.92], [0.77, 9.26, 9.25], [8.52, 2.86, 10.73], [7.61, 5.72, 4.2], [0.32, 3.47, 8.31], [7.88, 3.73, 7.93], [0.89, 9.78, 4.79], [2.29, 11.14, 7.01], [6.41, 3.74, 5.54], [1.51, 9.11, 0.57], [9.27, 3.61, 3.77], [2.4, 0.37, 0.79], [5.06, 3.92, 7.66], [2.17, 3.57, 1.64], [4.88, 9.45, 8.79], [6.8, 8.86, 6.71], [8.0, 8.96, 4.22], [2.36, 5.06, 6.86], [1.53, 6.49, 0.68], [4.96, 6.71, 8.39], [0.2, 2.32, 11.08], [10.11, 6.48, 10.51], [0.51, 7.0, 3.57], [5.38, 1.19, 5.96], [5.82, 1.79, 9.1], [6.35, 11.1, 3.25], [4.27, 2.6, 0.11]], "Sr": [[6.62, 2.32, 3.53], [10.1, 6.82, 7.58], [0.46, 4.69, 10.44]]}}, "density": {"method": "The volume that VASP's r²SCAN+rVV10 gave after the learned potential's quench.", "known_error": "It was 4% from the measured density (root mean square) in 45 oxide glasses and dense films.", "g_per_cm3": 7.72}, "thermal_conductivity": {"method": "Calculated by the harmonic theory of Allen and Feldman, in r²SCAN+rVV10 without spin, by our plane-wave PAW DFT code. That relaxed the cell's atoms again at its volume, to 0.003 eV/Å, and found its force constants by perturbation theory, at 500 eV and Γ. They were interpolated to 4×4×4 wavevectors, with the long-ranged forces of the Born charges. A mode's diffusivity sums its couplings to the others by the heat flux, and we gave that sum's delta function a Gaussian's standard deviation of 1 meV, which is four spacings of the lower half of the modes. The modes have Bose–Einstein statistics, and the structure is frozen at every temperature. Anharmonicity, the long free paths of sound waves, any electrons' heat and a film's interfaces are left out.", "known_error": "It usually reads low, and it failed its check on films. For about 55 bulk oxide glasses at room temperature, it gave a median 0.8 of the measured value, and 0.65 to 1.1 for eight in ten. About a quarter of those were measured as diffusivities, which we multiplied by our own heat capacities. For 19 oxide and nitride films the median was 0.8 too, but that range was 0.5 to 1.6, and it predicted the changes between one laboratory's films no better than assuming none. In–Zn and In–Ga–Zn oxides read 0.45 to 0.75, and no oxide of Hf or Zr could be checked. Other temperatures are nearly unchecked, and the cold values can be much lower still, as Si₃N₄'s was at 100 K.", "at_300_k_w_per_m_k": 0.709, "along_x_y_and_z_at_300_k_w_per_m_k": [0.722, 0.728, 0.678], "by_temperature_w_per_m_k": {"100 K": 0.379, "150 K": 0.509, "200 K": 0.602, "250 K": 0.666, "300 K": 0.709, "400 K": 0.762, "500 K": 0.79, "600 K": 0.807}}, "dielectric_response": {"method": "Perturbation theory in r²SCAN+rVV10 by our DFT code, on a shifted 2×2×2 mesh, with the ions' part from the harmonic modes at Γ. One soft mode can dominate that part in a cell.", "known_error": "These weren't themselves checked against measurements. In 356 oxide cells both constants were a median 2% above those of a method in VASP, whose static constant erred by about 25% against measured oxides. That one was 1.6 to 1.8 times too high for five of nine films with much La or Zr, and only 0.4 to 0.6 of the four highest measured constants, those of Nb₂O₅, SrTa₂O₆, LaLuO₃ and a bismuth borate.", "electronic_dielectric_constant": 4.09, "static_dielectric_constant": 19.5, "mean_born_charges_e": {"Hf": 4.73, "La": 4.19, "O": -2.5, "Sr": 2.58}}, "run_times": ["r²SCAN+rVV10 relaxation, perturbation theory with a field and Allen–Feldman sums in our DFT code (99 atoms): 869 s on 16 vCPUs (AMD EPYC)."]}